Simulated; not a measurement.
{"formula": "LaInWO6", "space_group": "P-31c", "property": "electric field gradients and quadrupole couplings", "method": {"name": "r²SCAN", "program": "dft", "known_error": "In our tests on 74 crystals, 83 quadrupole couplings of various elements lay typically 10% from the measured ones, and within 25% four times in five, though small ones can be far off."}, "notes": ["The gradients are for atoms at rest. Vzz is the tensor's principal value of largest size. A coupling is the size of eQVzz/h, for the isotope's tabulated quadrupole moment Q (Stone, IAEA, INDC(NDS)-0833, 2021).", "Spin–orbit coupling is left out, which can move the gradients at and beside In and W. In our tests it moved some heavy elements' by next to nothing, and Bi's in Bi₂Se₃ by over half.", "We haven't compared a gradient at W with measurement, so the known error doesn't cover it.", "The remaining notes are on the crystal's structure and ground state.", "In a wide-gap oxide of Ti, V, Nb, Ta, Mo or W, the gap in r²SCAN is typically 0 to 15% below the measured edge of absorption, by our tests."], "caution": "Some of these results are doubtful; see the notes after them.", "values": {"sites": {"La": {"Vzz_1e21_V_per_m2": -0.49, "asymmetry": 0.0, "isotope": "139La", "quadrupole_coupling_size_MHz": 2.42, "highest_NQR_line_MHz": 0.52}, "In": {"Vzz_1e21_V_per_m2": 3.98, "asymmetry": 0.0, "Vzz_axis": "along c", "isotope": "115In", "quadrupole_coupling_size_MHz": 74.3, "highest_NQR_line_MHz": 12.4}, "W": {"Vzz_1e21_V_per_m2": 3.54, "asymmetry": 0.0}, "O": {"Vzz_1e21_V_per_m2": -1.83, "asymmetry": 0.92, "isotope": "17O", "quadrupole_coupling_size_MHz": 1.13, "highest_NQR_line_MHz": 0.303}}}, "structure": {"cell": {"a": 5.408, "c": 10.158}, "sites": [["La", "2b", 0, 0, 0], ["In", "2c", "1/3", "2/3", 0.25], ["W", "2d", "2/3", "1/3", 0.25], ["O", "12i", 0.0318, 0.3835, 0.6419]], "relaxed_in": "r²SCAN", "starting_structure": "a calculated one from the Alexandria database"}, "ground_state": {"method": "r²SCAN", "program": "dft", "energy_above_hull_meV_per_atom": 97, "magnetic_order": "none"}, "notes_on_the_results": {"notes": ["By Löwdin's projections, In's p orbital along the axis of Vzz holds 0.38 electrons, and the two across it 0.41 each on average. These counts move charge from anions to cations, so they compare only between sites with like neighbours, and to about 0.03 electron. In our tests an imbalance of under 0.2 electron followed the gradient poorly.", "Where the asymmetry is near 1, Vzz's sign and axis say little."]}, "run_times": {"this_property": ["r²SCAN single point with electric field gradients (18 atoms, 196 k-points): 13 s on 4 vCPUs (AMD EPYC).", "r²SCAN single point (18 atoms, 196 k-points): 17 s on 4 vCPUs (AMD EPYC).", "Together these used 2.0 vCPU-minutes."]}}